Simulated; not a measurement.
{"formula": "NiPd2Cu2", "space_group": "C2/m", "property": "magnetocrystalline anisotropy and orbital moments", "method": {"name": "r²SCAN with spin–orbit coupling, in the projected form, by second variation, summed by tetrahedra", "program": "dft", "known_error": "On 20 ferromagnetic metals in our tests, given their measured structures and orders, it had the measured easy direction for 16 and the anisotropy constant within a factor of two for 10, but another order can reverse its sign. r²SCAN has no unique form for spins that can tilt. On 60 random magnets with small cells, in the DFT code but with smearing, older PAW data and coarser k-meshes, the spin–orbit part in its multicollinear form, which we trust less, differed from the projected form's by a median of 21%, and had the other sign for 6. In the projected form, second variation came within 10% of self-consistent runs for 56 of the 58 of those that had both."}, "notes": ["The anisotropy is for 0 K, and includes the dipolar energy. We haven't tested the orbital moments against measurements.", "The remaining notes are on the crystal's structure and ground state.", "r²SCAN can give a metal moments that are too large, or that the real one lacks, and can choose the wrong order."], "structure": {"cell": {"a": 8.193, "b": 3.719, "c": 5.786, "beta": 133.4}, "sites": [["Ni", "2a", 0, 0, 0], ["Pd", "4i", 0.4055, 0, 0.1986], ["Cu", "4i", 0.1986, 0, 0.5932]], "relaxed_in": "r²SCAN", "starting_structure": "a calculated one from the Alexandria database"}, "values": {"anisotropy_constant_MJ_per_m3": 0.18, "anisotropy_energy_meV_per_magnetic_atom": 0.074, "easy_axis": "b", "hard_axis": "[0.49 0 1]", "direction_is_clear_of_the_k_point_error": true, "spin_magnetisation_T": 0.19, "orbital_moments_μB": {"spins along b": {"Ni": 0.069, "Pd": 0.01}, "spins along a": {"Ni": 0.068, "Pd": 0.009}}}, "ground_state": {"method": "r²SCAN", "program": "dft", "energy_above_hull_meV_per_atom": 67, "magnetic_order": "ferromagnetic"}, "notes_on_the_results": {"notes": ["Spin–orbit coupling is added to the collinear state by second variation. In r²SCAN the spin moments within atomic spheres are Ni 0.88, Pd 0.12 μB.", "The easiest direction is b. Spins along a cost 0.074 meV per magnetic atom more, and along [0.49 0 1], the hardest, 0.190. The barrier between the first two is K = 0.185 MJ/m³, to within about 0.025 from the k-points and how they are summed.", "In meV per magnetic atom, the energy along a less that along b is made of +0.069 from spin–orbit coupling in second variation with smearing, +0.005 from removing the smearing and +0.000 from the dipolar fields between the atoms (without a sample's shape). Half the change in each element's spin–orbit energy is Ni +0.122, Pd −0.075, Cu +0.018. That splits what two elements cause together equally between them, and would add up to the first part if second order were exact.", "Orbital moments are means over a site's atoms, projected on orthogonalised (Löwdin) atomic orbitals, in second variation, and positive where parallel to the atom's spin.", "The anisotropy field 2|K|/M would be 2.48 T and the hardness 2.57, but no field, magnetic hardness or energy product is given as a value where μ₀M is under 0.2 T.", "The dipolar part is summed over the spin density of the run without spin–orbit coupling. It leaves out each atom's field on itself, taking an atom to be all the points that lie nearest to it.", "In its projected form, r²SCAN sees the spin density only along the direction that is being tested, so a tilt of the spins away from that direction has no exchange field.", "The finest k-mesh has 5,600 points. The directions' energies are summed on it by tetrahedra, which have no smearing but converge more slowly with the k-mesh. The density, the spin and orbital moments and the elements' shares have a Gaussian smearing of 0.1 eV. The PAW data and the cutoff, of 528 eV, are the defaults of the DFT code."]}, "run_times": {"this_property": ["r²SCAN single point (5 atoms, 700 k-points, spin-polarised): 29 s on 4 vCPUs (Intel Xeon).", "NumPy and SciPy, dipolar sum over the spin density: 2 s on 4 vCPUs (Intel Xeon).", "r²SCAN single point with force-theorem magnetic anisotropy, continued from the converged state (5 atoms, 700 k-points, 5,600-point k-mesh for the non-self-consistent bands, spin-polarised): 3.5 min on 4 vCPUs (Intel Xeon).", "Together these used 16 vCPU-minutes."]}}